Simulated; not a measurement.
{"formula": "Ge2ON2", "space_group": "Cmc2_1", "property": "doping limits", "method": {"name": "r²SCAN supercells of the charged native defects, at one k-point, corrected for their size, and set against HSE06's band edges", "program": "VASP 6.6.1, with our DFT code for the band edges and the permittivity, and pydefect 0.10.1 for the correction", "known_error": "Where two crystals' limits differed by 0.75 eV or more, the one with the lower value had reached the higher measured carrier density in 26 of 26 p-type pairs, mostly against three oxides, and 36 of 47 n-type ones, and in wide gaps the limits can be too hopeful by 0.7 eV or more."}, "notes": ["The limits are from vacancies of Ge, O and N; interstitial Ge, O and N; the antisites O on N, O on Ge, N on Ge, Ge on O, Ge on N and N on O. Net charges are in brackets, with any spin. With its electrons paired, each is taken at its usual charges, or, if it has none, at growing charges of both signs, up to one that is too great for it, and beyond 4 only as far as its ions' full charges lead. Unpaired electrons are tried where one of those states has a level for them. A listed state needn't be the defect's stable one anywhere in the gap, and at a high charge may include carriers that the host traps beside it. The supercell has 60 atoms, and its images lie 9.8 Å apart. There, at one mean-value k-point, away from Γ, VASP relaxed 126 defect structures with PBEsol, and then, with r²SCAN, each defect's best at each charge that it held. A relaxation stops, often at its first step in the second functional, once it is predicted to gain under 4 meV more in the first or 8 meV in the second, and that gain is counted. One that runs out of steps may have up to 50 meV left. The size correction (after Kumagai and Oba) uses a static permittivity of 6.6 to 7.6 by axis.", "A limit is the Fermi level at which the first of these native defects costs nothing, and says nothing of whether a dopant dissolves or is shallow.", "The remaining notes are on the crystal's structure and ground state.", "The gap in r²SCAN is typically 20 to 30% too narrow, by our tests."], "caution": "Some of these results are doubtful; see the notes after them.", "structure": {"cell": {"a": 9.33, "b": 5.775, "c": 5.124}, "sites": [["Ge", "8b", 0.1751, 0.1542, 0], ["O", "4a", 0, 0.2404, 0.0817], ["N", "8b", 0.2083, 0.1283, 0.6508]], "relaxed_in": "r²SCAN", "starting_structure": "a measured one from the Crystallography Open Database"}, "values": {"host_band_gap_eV": 4.43, "p_type_limit_above_valence_band_eV": 1.77, "n_type_limit_below_conduction_band_eV": 0.05, "growth_for_these_limits": "the one that needs the least gas"}, "ground_state": {"method": "r²SCAN", "program": "our DFT code", "energy_above_hull_meV_per_atom": 4, "magnetic_order": "none"}, "notes_on_the_results": {"notes": ["Aligned by the mean electrostatic potential, HSE06's valence-band top lies 0.64 eV below r²SCAN's, and its conduction-band bottom 0.34 eV above r²SCAN's, whose gap is 3.45 eV with the supercell's settings. The chemical potentials are bounded by the crystal's competing phases, calculated in our DFT code with r²SCAN at 0 K, and by N₂ and O₂ at 1000 K and 1 bar, with free energies from CODATA and the NIST-JANAF tables. Any lower form of its own formula is ignored. These energies put the crystal 4 meV per atom above its competing phases of other formulas, which is within the functional's error, so it is taken as level with them, which narrows the chemical potentials' range or fixes them.", "p-type limit: 1.77 eV, counted from the valence-band top into the gap. With the Fermi level there, O on N (+) costs nothing. This is with chemical potentials, counted from the elements at 0 K, of 0.00 eV for Ge, −2.73 eV for O and −0.29 eV for N, in equilibrium with elemental Ge, solid Ge₃N₄ from the Materials Project and solid GeO₂ from the Materials Project. By these energies the crystal can't form from N₂ and O₂ at 1000 K and 1 bar (−1.03 eV for N and −1.10 eV for O), so the growth that needs the least of those gases is taken, whether or not it is the best. For p-type doping it is usually the worst.", "In that growth, with the Fermi level at the valence-band top, the formation energies, in the order in which the donors would pin it, are −1.77 eV for O on N (+), −2.68 eV for interstitial Ge (2+), −2.20 eV for Ge on O (2+), −2.88 eV for interstitial Ge (3+, spin 1/2), −2.39 eV for Ge on O (3+, spin 1/2), −3.18 eV for Ge on O (4+), −3.13 eV for interstitial Ge (4+), −1.48 eV for the O vacancy (2+), −1.90 eV for Ge on N (3+), −2.08 eV for Ge on O (5+, spin 1/2), −1.34 eV for Ge on N (4+, spin 1/2), −1.46 eV for Ge on N (5+), −1.66 eV for Ge on O (6+), −0.64 eV for the N vacancy (3+), −0.06 eV for the O vacancy (+, spin 1/2), −0.04 eV for Ge on N (2+, spin 1/2), −0.01 eV for Ge on N (6+, spin 1/2), 0.30 eV for the N vacancy (2+, spin 1/2), 1.10 eV for Ge on N (7+), 0.48 eV for interstitial N (3+), 0.46 eV for the N vacancy (+), 1.46 eV for interstitial N (2+, spin 1/2), 0.97 eV for Ge on O (+, spin 1/2), 1.47 eV for Ge on N (+), 6.86 eV for N on Ge (3+), 4.78 eV for N on Ge (2+, spin 1/2), 2.41 eV for interstitial N (+), 10.69 eV for O on Ge (4+, spin 1), 9.88 eV for O on Ge (3+, spin 1/2), 9.96 eV for O on Ge (2+), 5.72 eV for N on Ge (+) and 10.60 eV for O on Ge (+, spin 1/2). Where a defect costs more at a greater charge, by these energies it never takes that charge with the Fermi level in the gap. O on N (+) has 3 Ge at 1.88 to 1.91 Å, where N had 3 Ge at 1.83 Å.", "n-type limit: 0.05 eV, counted from the conduction-band bottom into the gap. With the Fermi level there, N on O (−) costs nothing. The mean of this limit and that from DD-RSH-CAM's edge is too near zero to tell whether n-type doping is hindered. This is in the same growth.", "In that growth, with the Fermi level at the conduction-band bottom, the formation energies, in the order in which the acceptors would pin it, are −0.05 eV for N on O (−), 0.34 eV for interstitial O (2−), 1.64 eV for the N vacancy (3−), 1.23 eV for the N vacancy (2−, spin 1/2), 2.02 eV for interstitial N (3−), 3.95 eV for the Ge vacancy (4−), 2.25 eV for Ge on O (2−), 6.14 eV for N on Ge (5−), 1.24 eV for the N vacancy (−), 2.52 eV for interstitial N (2−, spin 1/2), 5.40 eV for N on Ge (4−, spin 1/2), 8.34 eV for N on Ge (6−, spin 1/2), 4.31 eV for the Ge vacancy (3−, spin 1/2), 10.42 eV for N on Ge (7−), 1.53 eV for Ge on N (−), 5.80 eV for N on Ge (3−), 7.86 eV for O on Ge (4−), 1.97 eV for Ge on O (−, spin 1/2), 6.01 eV for O on Ge (3−, spin 1/2), 2.27 eV for interstitial O (−, spin 1/2), 5.27 eV for N on Ge (2−, spin 1/2), 2.92 eV for interstitial N (−), 7.45 eV for O on Ge (2−), 6.11 eV for N on Ge (−) and 8.93 eV for O on Ge (−, spin 1/2). Where a defect costs more at a greater charge, by these energies it never takes that charge with the Fermi level in the gap. For a lower form of O on Ge (4−) there is only a rough estimate from PBEsol, by which it would pin the Fermi level later. N on O (−) has 2 Ge at 1.76 Å, where O had 2 Ge at 1.76 Å.", "HSE06 often falls short in a gap this wide. DD-RSH-CAM, a hybrid whose exact exchange follows the crystal's screening in r²SCAN, puts the band edges 5.7 eV apart, by our DFT code and without spin–orbit coupling. In oxides that is often 0.5 eV or more too wide. With its edges in place of HSE06's, the same defects would give a p-type limit of 2.63 eV and an n-type limit of 0.48 eV. In our tests on four oxides and nitrides, published n-type limits lay within about 0.2 eV of DD-RSH-CAM's, and three p-type ones between the two hybrids'.", "O on Ge (5+) is left out, since it doesn't hold that charge here, and takes electrons from the valence band or from distant atoms. O on Ge (6−), O on Ge (5−), Ge on O (4−), Ge on O (3−), Ge on N (3−) and Ge on N (2−) are left out, since each doesn't hold that charge here, and gives electrons to the conduction band or to distant atoms. Whether a defect holds a charge was tested only in PBEsol or r²SCAN, so a state that is left out might be held with the Fermi level between r²SCAN's band edge and HSE06's. The n-type limit lies beyond r²SCAN's own band edge, so such a state could pin the Fermi level sooner. A hole or an electron in a wide orbital that is made of a band's own states is taken to move with that band's edge from r²SCAN to HSE06. The formation energies above include that change, which is 1.29 eV for N on Ge (3+).", "The remaining notes are on the crystal's structure and ground state.", "Only estimates put some other structures of this formula higher, so one may still be lower. They rest partly on a stored DFT result in VASP's r²SCAN, shifted by a fit to the scale of our DFT code's r²SCAN, and partly on structures that a learned potential relaxed, and DFT didn't."]}, "run_times": {"this_property": ["Our DFT code, r²SCAN single point (10 atoms, 72 k-points): 11 s on 4 vCPUs (AMD EPYC).", "Our DFT code, HSE06 single point with band energies (10 atoms, 48 k-points, bands at 2 k-points): 41 s on 16 vCPUs (AMD EPYC).", "Our DFT code, r²SCAN single point with band energies (10 atoms, 180 k-points, bands at 4 k-points): 15 s on 4 vCPUs (AMD EPYC).", "Our DFT code, r²SCAN DFPT Γ-point phonons, permittivity and Born charges with their ground state (10 atoms, 72 k-points, further k-points of its own for the field's response): 11 s on 16 vCPUs (AMD EPYC).", "pydefect, finite-size charge corrections, 184 runs: 1 to 4 s each on 4 vCPUs, summing to 6.6 min.", "Our DFT code, r²SCAN DFPT permittivity and Born charges with their ground state (10 atoms, 72 k-points, further k-points of its own for the field's response): 17 s on 16 vCPUs (Intel Xeon).", "Our DFT code, RPA@r²SCAN dielectric matrix at one q-point with its ground state (10 atoms, 4 k-points, 1,239 empty bands, 150 eV screening cutoff): 22 s on 16 vCPUs (AMD EPYC).", "Our DFT code, DD-RSH-CAM single point (10 atoms, 48 k-points): 25 s on 16 vCPUs (AMD EPYC).", "Our DFT code, DD-RSH-CAM's screened stand-in single point with band energies (10 atoms, 48 k-points, bands at 2 k-points): 54 s on 16 vCPUs (AMD EPYC).", "Its runs, timed or not, include those on the perfect crystal, and any on an element, but not those behind its hull of competing phases."]}}